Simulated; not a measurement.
{"formula": "ZrNbO4F", "space_group": "P222_1", "property": "lattice thermal conductivity", "of": {"temperature_K": 300}, "method": {"name": "the phonons' Boltzmann equation by relaxation times, with three-phonon and isotope scattering, and wave-like tunnelling between branches, on forces from r²SCAN", "program": "The DFT code and phono3py 4.13, with our own scripts for the force constants", "known_error": "In our tests near 300 K, some in PBEsol, crystals that were too anharmonic for this method or had imaginary modes came out at 0.3 to 4 times the measured value."}, "notes": ["The crystal is taken as perfectly ordered, and any mixing of its elements on one kind of site, as in a solid solution, would usually lower the conductivity, and greatly if their masses differ widely.", "An element's sites are numbered in the order in which the structure lists them.", "Wavevectors q are in the reciprocal axes of the conventional cell.", "The remaining notes are on the crystal's structure and ground state.", "In a wide-gap oxide of Ti, V, Nb, Ta, Mo or W, the gap in r²SCAN is typically 0 to 15% below the measured edge of absorption, by our tests."], "caution": "Some of these results are doubtful; see the notes after them.", "values": {"conductivity_W_per_m_K": null}, "structure": {"cell": {"a": 4.147, "b": 6.215, "c": 7.241}, "sites": [["Zr", "2c", 0, 0.4548, 0.25], ["Nb", "2a", 0.9051, 0, 0], ["O", "2a", 0.4809, 0, 0], ["O", "2c", 0, 0.1103, 0.25], ["O", "4e", 0.0151, 0.3097, 0.5554], ["F", "2d", 0.5, 0.4361, 0.25]], "relaxed_in": "r²SCAN", "starting_structure": "a calculated one, made by putting other elements into a structure from the Materials Project or the Crystallography Open Database and relaxing it with the learned potential PET-OMat"}, "ground_state": {"method": "r²SCAN", "program": "dft", "energy_above_hull_meV_per_atom": 37, "magnetic_order": "none"}, "notes_on_the_results": {"notes": ["The conductivity isn't settled, since the fitted force constants give imaginary phonons, among them one of 16i cm⁻¹ at q = (1/2, 1/2, 0) (in the Brillouin zone of P222_1), with 82% of its kinetic energy on O (39% on O1 and 33% on O2) and 15% on F, so the crystal may be unstable at 0 K in this method, though the error from the fit or the k-points can be as large in a soft mode.", "With the imaginary modes simply left out, phono3py gives 3.5 W/(m K) at 300 K, as a mean over directions, with principal values from 2.8 to 4.4. That is by relaxation times and tunnelling, and without four-phonon scattering. It may be far off, and counts as no value. In our test in DFT, five real crystals with modes of up to 110i cm⁻¹ came out at 0.3 to 1.9 times their measured conductivities.", "A separate calculation of its harmonic spectrum, by frozen waves, found no imaginary mode at its own wavevectors."]}, "run_times": {"this_property": ["Drawing of randomly displaced supercells: 2 s on 4 vCPUs (AMD EPYC).", "r²SCAN single point, 30 runs: from 14 s (42 atoms, 6 k-points) to 34 s (42 atoms, 2×2×2 k-mesh) on 4 vCPUs, summing to 9.3 min.", "r²SCAN single point, 74 runs: from 7 s (70 atoms, 4 k-points) to 20 s (56 atoms, 2×2×2 k-mesh) on 16 vCPUs (AMD EPYC), summing to 12 min.", "r²SCAN DFPT permittivity and Born charges with their ground state (14 atoms, 48 k-points, further k-points of its own for the field's response): 33 s on 4 vCPUs (Intel Xeon 6975P-C).", "phono3py, harmonic phonons, after a fit of force constants to given forces (14 atoms, 539 q-points): 64 s on 16 vCPUs (AMD EPYC).", "phono3py, phonon Boltzmann transport by relaxation times with three-phonon scattering, after a fit of force constants to given forces (14 atoms, 539 q-points): 2.4 min on 16 vCPUs (AMD EPYC).", "Together these used 4.9 vCPU-hours."]}}